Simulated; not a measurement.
{"formula": "LiNbO3", "space_group": "R3c", "property": "surface energy and band edges", "of": {"face": "(0 1 -1 2)", "terminations": ["O, with Nb at 0.65 Å beneath it as cut", "Li, with O at 0.35 Å beneath it as cut"]}, "method": {"name": "r²SCAN on a slab", "program": "dft"}, "notes": ["The cut breaks 21.2 Li–O (2.05 to 2.24 Å) and 7.1 Nb–O (2.14 Å) bonds per nm², for the two new faces together.", "The slab's two sides differ, so its energy and stress are their means, and any pair of numbers is in the order of the terminations.", "The slab is bare and stoichiometric. A learned potential (PET-OMat) chose its cut.", "The remaining notes are on the crystal's structure and ground state.", "In a wide-gap oxide of Ti, V, Nb, Ta, Mo or W, the gap in r²SCAN is typically 0 to 15% below the measured edge of absorption, by our tests."], "caution": "Some of these results are doubtful; see the notes after them.", "values": {"mean_surface_energy_J_per_m2": null, "ionisation_energy_eV": null, "electron_affinity_eV": null}, "structure": {"cell": {"a": 5.138, "c": 13.885}, "sites": [["Li", "6a", 0, 0, 0], ["Nb", "6a", 0, 0, 0.218], ["O", "18b", 0.0448, 0.3436, 0.281]], "relaxed_in": "r²SCAN", "starting_structure": "a measured one from the Crystallography Open Database", "slab": {"atoms": 50, "thickness_A": 18.7, "surface_cell": {"a": 5.14, "b": 5.5, "gamma": 90.0}}}, "ground_state": {"method": "r²SCAN", "program": "dft", "energy_above_hull_meV_per_atom": 0, "magnetic_order": "none"}, "notes_on_the_results": {"notes": ["As cut, the slab has an electric field inside, from a polar cut or from charge that passes between its sides, and it wasn't relaxed. Another termination of this face needn't have one. Such a field tilts a slab's levels, and makes its energy depend on its thickness. So its figures are unreliable, and none is given as a value."], "on_the_method": {"known_error": "None applies, since it gives no value."}}, "run_times": {"this_property": ["The learned potential PET-OMat, first guess at the structure, which DFT may not use (10 atoms): 10 s on 4 vCPUs (AMD EPYC).", "The learned potential PET-OMat, screening and relaxations of candidate slabs, 4 runs (at most 128 atoms): from 1.8 min (1 face) to 9.2 min (13 faces) on 16 vCPUs, summing to 15 min.", "r²SCAN single point, 10 runs: from 26 s (40 atoms, 12 k-points, cell with vacuum) to 26 min (100 atoms, 66 k-points, cell with vacuum) on 16 vCPUs (AMD EPYC), summing to 39 min.", "r²SCAN single point, 5 runs: from 6 s (10 atoms, 112 k-points) to 28 s (40 atoms, 6 k-points, cell with vacuum) on 4 vCPUs (AMD EPYC), summing to 62 s.", "r²SCAN relaxation in a fixed cell, 4 runs (cell with vacuum): from 2.4 min (40 atoms, 9 k-points, 9 steps) to 15 min (100 atoms, 8 k-points, 9 steps) on 16 vCPUs (AMD EPYC), summing to 24 min.", "r²SCAN single point with band energies, 2 runs (12 k-points, cell with vacuum): 2.5 min (60 atoms, bands at 29 k-points) and 4.4 min (100 atoms, bands at 22 k-points) on 16 vCPUs (AMD EPYC).", "r²SCAN single point with band energies (10 atoms, 4×4×4 k-mesh, bands at 1 k-point): 3 s on 4 vCPUs (AMD EPYC).", "HSE06 single point with band energies (10 atoms, 4×4×4 k-mesh, bands at 5 k-points): 54 s on 16 vCPUs (Intel Xeon).", "HSE06 single point, 2 runs (6 k-points, cell with vacuum): 4.5 min (40 atoms) and 12 min (60 atoms) on 16 vCPUs (AMD EPYC).", "Together these used 28 vCPU-hours.", "These runs were for 4 cuts of its faces together."]}}